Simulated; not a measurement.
{"material": "amorphous SiO₂/largely crystalline HfO₂ with an oxide layer of 75% Na and 25% Dy", "family": "dipole layers between amorphous silica and largely crystalline hafnia", "design": {"dopant": "Na", "codopant": "Dy", "share": 25}, "added_cations_1e14_per_cm2": {"Dy": 1.81, "Na": 5.44}, "method": "Learned potentials made this structure. NEP89 quenched the two films, and PET-MAD relaxed them, and then, with every mass set to 25 u, melted the middle of the stack at 5000 K, held it at 3200 K for 4.5 ps, cooled it to 1400 K in 9 ps and then to 100 K, and relaxed it. r²SCAN in our DFT code at 500 eV (PAW, Γ point, dipole correction) then relaxed it for up to 12 steps, towards 0.12 eV/Å. Atoms tagged 0 stayed where the potentials put them, and those tagged 2 moved as one body. The undoped stacks' and crystalline oxides' values were calculated beforehand in our DFT code, with the same PAW files. A threshold shift is the vacuum step of a blank, which is the same stack with a layer of HfO₂, less this stack's. The learned potential is poor for open 4f shells, so it melted Y in place of Dy, and only the DFT relaxation tells the two apart. There Dy is trivalent, with its 4f electrons held in the core, so their levels are left out of the gap.", "check_against_measurements": "This method missed its check: for six elements, differences between mean shifts were 0.32 V off, where 0.25 was allowed and predicting no change gives 0.44. That supports a large change's direction, and not its size. The other quantities are unchecked. Measured with Dy alone, in other stacks: about −0.25 V from a 1 nm cap, of which an unknown share reached the interface (Van Elshocht et al., Journal of Vacuum Science and Technology B 27, 209, 2009). No measured shift was compared for Na.", "limits": "There is no silicon channel, gate metal or fixed charge, and the layer was put at the interface by hand. The potentials have no explicit long-range electrostatics. PET-MAD's energies favour large dipoles more than r²SCAN's do, so it probably exaggerates differences between layers. The slab's free faces can set its gap. The melt's height is fixed by an assumed volume for each oxide, which the added thickness mostly repeats.", "note": "This is one small glass. Its step scatters from glass to glass by 0.6 to 1.2 V, depending on the layer, so only the mean of many is a prediction. A state's shares are as our DFT code divides it among the atoms, and another division would give other shares.", "caution": "Some of these results are doubtful; see the notes after them.", "zero_of_the_shifts": "The blank only adds HfO₂ to HfO₂, which should shift nothing, yet its vacuum step lies 0.26 ± 0.05 V from that of the stack with no layer, for an unknown cause. So the zero of these shifts is unsure by about that much, and those from the blank were mostly more negative than the measured ones.", "threshold_shift_of_all_cells_V": {"mean": -1.34, "standard_error": 0.082, "cells": 127, "mean_from_the_stack_with_no_layer": -1.087}, "r2SCAN": {"vacuum_step_hafnia_less_silica_eV": -1.12, "slab_gap_eV": 3.798, "highest_filled_state_shares": {"O": 0.92, "Si": 0.05, "Hf": 0.0, "Dy": 0.0, "Na": 0.02}, "lowest_empty_state_shares": {"O": 0.4, "Si": 0.0, "Hf": 0.6, "Dy": 0.0, "Na": 0.0}, "threshold_shift_V": -0.341, "largest_force_left_eV_per_angstrom": 0.116, "dopants": {"Dy": {"effective_coordination_number": 4.81, "oxygen_bond_angstrom": 2.225, "share_of_its_oxygens_on_Si": 0.56, "share_of_its_oxygens_on_Hf": 0.56}, "Na": {"effective_coordination_number": 4.53, "oxygen_bond_angstrom": 2.414, "share_of_its_oxygens_on_Si": 0.68, "share_of_its_oxygens_on_Hf": 0.36}}, "Si_O_Si_bridges": 42, "oxygens_on_one_Si": 12, "O_O_bonds": 0}, "structure_from_the_learned_potentials": {"cell_angstrom": [10.5, 10.5, 28.0], "elements": "O Si O O O O O O O O O O O Si Si Si O O Si Si O O O O Si Si O Si Si O Si O Si O O O O Si O Si Si O O O Si O O O O O Si O O O O O O O Si O Si O Si O O Si Si Si Si O O O Hf O O Hf Hf O O O O O O O O O O O O Hf O O O Hf O Hf O O O O O O Hf O Hf O O Hf Hf Hf O O Hf O O O Hf Hf O O O O Hf O Hf Hf O Hf O Hf O Hf O O Hf Hf O O O Hf O O O Hf Dy Na Na O Na O O Na O Na Dy O O Na", "tags": "01100111000100001100110111110001100100111000001010010110000111100011001111121122222111212221111211212221112211212222112211212122112221122211121211111111111111", "positions_angstrom": [[9.02, 7.674, 6.108], [9.092, 8.756, 12.079], [0.901, 5.994, 10.61], [6.569, 7.898, 8.718], [5.704, 0.952, 7.76], [0.217, 8.803, 11.784], [0.665, 8.705, 15.3], [2.498, 1.862, 9.484], [7.184, 9.766, 6.171], [5.627, 4.313, 5.542], [6.888, 3.154, 7.427], [1.318, 3.473, 11.459], [9.786, 10.264, 6.068], [10.114, 6.482, 6.446], [3.222, 9.884, 6.389], [6.782, 3.162, 5.799], [8.573, 10.154, 12.617], [3.32, 8.223, 14.915], [4.653, 4.762, 6.808], [9.652, 3.538, 6.083], [5.914, 6.31, 10.516], [5.016, 9.755, 13.53], [3.261, 10.345, 7.941], [5.668, 2.887, 9.828], [4.765, 6.161, 11.605], [2.315, 6.02, 9.771], [1.897, 9.782, 10.127], [2.158, 9.325, 15.382], [9.175, 4.836, 8.705], [6.327, 1.685, 5.308], [5.993, 0.391, 6.236], [7.003, 10.359, 9.96], [1.56, 9.733, 11.77], [0.166, 2.249, 5.941], [3.303, 5.57, 6.384], [9.953, 4.652, 12.728], [5.41, 5.811, 7.774], [2.508, 6.942, 6.801], [3.683, 2.637, 11.559], [5.29, 3.074, 11.459], [7.602, 8.99, 9.41], [2.224, 7.022, 8.393], [3.272, 8.268, 6.308], [9.987, 6.098, 8.039], [8.67, 9.215, 6.599], [1.891, 0.118, 5.767], [8.502, 8.264, 10.599], [4.352, 3.371, 7.645], [6.284, 2.234, 12.33], [10.084, 5.055, 5.636], [0.534, 0.724, 6.471], [9.676, 4.217, 10.102], [1.067, 7.062, 6.089], [1.369, 0.72, 12.278], [5.007, 4.614, 12.06], [8.748, 9.251, 8.22], [8.274, 3.358, 5.227], [9.363, 3.619, 7.666], [5.638, 2.512, 8.233], [3.419, 6.57, 10.779], [8.226, 6.782, 14.398], [4.727, 7.119, 12.909], [0.158, 4.661, 11.33], [4.597, 10.316, 5.668], [0.81, 0.624, 8.1], [6.348, 6.304, 8.974], [2.555, 3.107, 10.471], [4.03, 8.555, 13.415], [2.168, 0.381, 8.99], [7.698, 5.417, 8.969], [7.43, 5.403, 14.204], [2.713, 4.448, 9.524], [0.096, 7.329, 16.643], [9.047, 8.49, 17.291], [9.535, 6.238, 15.376], [2.058, 0.852, 22.34], [2.234, 10.342, 18.704], [0.025, 6.151, 18.387], [3.806, 7.251, 22.772], [3.806, 10.058, 22.713], [7.305, 10.06, 22.72], [7.308, 2.001, 22.771], [3.807, 4.809, 22.718], [9.024, 3.768, 17.003], [7.265, 3.657, 19.1], [3.768, 8.906, 19.119], [9.047, 4.855, 20.764], [2.504, 9.306, 16.994], [9.056, 7.576, 20.957], [9.056, 0.854, 22.343], [5.555, 10.103, 20.759], [7.39, 0.894, 18.597], [2.034, 6.691, 17.043], [5.582, 10.42, 18.607], [0.404, 9.322, 19.096], [2.057, 6.103, 22.345], [5.386, 6.455, 16.979], [3.761, 6.239, 18.883], [9.046, 10.104, 20.759], [7.237, 8.911, 19.078], [7.305, 4.811, 22.726], [5.556, 4.855, 20.763], [5.558, 0.854, 22.344], [5.605, 3.771, 17.067], [5.508, 5.061, 18.593], [1.932, 1.407, 17.481], [3.807, 1.999, 22.77], [0.308, 3.44, 21.245], [0.375, 2.611, 17.082], [1.99, 5.173, 18.585], [2.054, 4.851, 20.762], [7.659, 2.259, 15.313], [3.809, 8.689, 21.242], [2.058, 2.324, 20.953], [5.557, 7.576, 20.959], [2.054, 10.1, 20.757], [3.802, 7.669, 17.425], [8.994, 4.867, 18.7], [0.305, 10.058, 22.71], [0.308, 7.251, 22.77], [3.728, 2.686, 15.214], [9.718, 0.994, 17.436], [0.308, 8.688, 21.241], [0.331, 2.648, 15.073], [7.307, 3.444, 21.247], [9.034, 10.05, 18.617], [7.308, 7.252, 22.773], [3.808, 3.44, 21.244], [0.283, 3.639, 19.074], [7.184, 2.415, 17.202], [0.309, 2.0, 22.769], [9.056, 6.105, 22.348], [5.559, 2.326, 20.959], [7.437, 6.141, 18.423], [7.025, 7.759, 17.228], [5.558, 6.104, 22.348], [9.057, 2.328, 20.956], [0.306, 4.809, 22.716], [5.449, 9.014, 17.157], [3.777, 2.497, 17.203], [3.825, 3.738, 19.019], [2.057, 7.574, 20.955], [2.05, 3.922, 17.085], [7.306, 8.693, 21.245], [8.963, 3.899, 14.587], [9.571, 0.116, 14.645], [0.065, 8.124, 9.481], [2.732, 8.847, 12.456], [6.332, 10.374, 12.019], [8.812, 7.505, 13.086], [5.478, 1.251, 16.981], [5.334, 4.689, 14.794], [7.402, 7.829, 15.299], [5.638, 1.177, 14.534], [2.131, 2.105, 13.805], [3.902, 0.999, 18.912], [2.258, 0.265, 14.799], [8.199, 1.431, 11.084]]}, "structure_after_r2SCAN": {"cell_angstrom": [10.5, 10.5, 28.0], "elements": "O Si O O O O O O O O O O O Si Si Si O O Si Si O O O O Si Si O Si Si O Si O Si O O O O Si O Si Si O O O Si O O O O O Si O O O O O O O Si O Si O Si O O Si Si Si Si O O O Hf O O Hf Hf O O O O O O O O O O O O Hf O O O Hf O Hf O O O O O O Hf O Hf O O Hf Hf Hf O O Hf O O O Hf Hf O O O O Hf O Hf Hf O Hf O Hf O Hf O O Hf Hf O O O Hf O O O Hf Dy Na Na O Na O O Na O Na Dy O O Na", "tags": "01100111000100001100110111110001100100111000001010010110000111100011001111121122222111212221111211212221112211212222112211212122112221122211121211111111111111", "positions_angstrom": [[9.02, 7.674, 6.108], [9.1, 8.821, 12.023], [0.912, 6.017, 10.58], [6.569, 7.898, 8.718], [5.704, 0.952, 7.76], [0.218, 8.835, 11.722], [0.598, 8.88, 15.037], [2.49, 1.87, 9.47], [7.184, 9.766, 6.171], [5.627, 4.313, 5.542], [6.888, 3.154, 7.427], [1.339, 3.517, 11.439], [9.786, 10.264, 6.068], [10.114, 6.482, 6.446], [3.222, 9.884, 6.389], [6.782, 3.162, 5.799], [8.581, 10.22, 12.538], [3.279, 8.322, 14.846], [4.653, 4.762, 6.808], [9.652, 3.538, 6.083], [5.928, 6.318, 10.517], [5.061, 9.753, 13.454], [3.261, 10.345, 7.941], [5.676, 2.917, 9.815], [4.76, 6.18, 11.593], [2.326, 6.033, 9.754], [1.921, 9.756, 10.093], [2.094, 9.473, 15.18], [9.175, 4.836, 8.705], [6.327, 1.685, 5.308], [5.993, 0.391, 6.236], [6.984, 10.374, 9.9], [1.552, 9.769, 11.721], [0.166, 2.249, 5.941], [3.303, 5.57, 6.384], [9.96, 4.722, 12.683], [5.41, 5.811, 7.774], [2.508, 6.942, 6.801], [3.691, 2.647, 11.523], [5.292, 3.1, 11.439], [7.579, 9.03, 9.396], [2.224, 7.022, 8.393], [3.272, 8.268, 6.308], [9.987, 6.098, 8.039], [8.67, 9.215, 6.599], [1.891, 0.118, 5.767], [8.495, 8.301, 10.563], [4.352, 3.371, 7.645], [6.305, 2.282, 12.3], [10.084, 5.055, 5.636], [0.534, 0.724, 6.471], [9.696, 4.214, 10.088], [1.067, 7.062, 6.089], [1.336, 0.774, 12.152], [4.978, 4.633, 12.039], [8.748, 9.251, 8.22], [8.274, 3.358, 5.227], [9.363, 3.619, 7.666], [5.638, 2.512, 8.233], [3.431, 6.588, 10.752], [8.155, 6.861, 14.264], [4.689, 7.121, 12.902], [0.174, 4.698, 11.298], [4.597, 10.316, 5.668], [0.81, 0.624, 8.1], [6.348, 6.304, 8.974], [2.564, 3.122, 10.438], [4.034, 8.596, 13.359], [2.168, 0.381, 8.99], [7.698, 5.417, 8.969], [7.359, 5.487, 14.052], [2.722, 4.462, 9.496], [0.001, 7.559, 16.448], [8.93, 8.742, 17.007], [9.438, 6.383, 15.281], [1.954, 1.074, 22.1], [2.126, 10.534, 18.477], [-0.09, 6.373, 18.18], [3.703, 7.473, 22.532], [3.703, 10.28, 22.473], [7.202, 10.282, 22.48], [7.205, 2.223, 22.531], [3.704, 5.031, 22.478], [8.911, 3.939, 16.768], [7.174, 3.86, 18.869], [3.674, 9.12, 18.881], [8.944, 5.077, 20.524], [2.341, 9.46, 16.804], [8.952, 7.798, 20.717], [8.953, 1.076, 22.103], [5.452, 10.325, 20.519], [7.276, 1.074, 18.389], [1.922, 6.873, 16.833], [5.46, 10.598, 18.375], [0.294, 9.497, 18.86], [1.954, 6.325, 22.105], [5.287, 6.64, 16.747], [3.667, 6.436, 18.649], [8.942, 10.326, 20.519], [7.132, 9.1, 18.842], [7.201, 5.033, 22.486], [5.452, 5.077, 20.524], [5.455, 1.076, 22.104], [5.519, 3.955, 16.836], [5.412, 5.256, 18.349], [1.822, 1.588, 17.258], [3.703, 2.221, 22.53], [0.204, 3.662, 21.005], [0.278, 2.8, 16.891], [1.885, 5.385, 18.348], [1.951, 5.073, 20.522], [7.603, 2.275, 15.15], [3.705, 8.911, 21.002], [1.954, 2.546, 20.713], [5.454, 7.798, 20.719], [1.951, 10.322, 20.518], [3.699, 7.85, 17.18], [8.89, 5.072, 18.454], [0.201, 10.28, 22.47], [0.204, 7.473, 22.53], [3.625, 2.882, 15.018], [9.613, 1.193, 17.251], [0.204, 8.91, 21.001], [0.233, 2.744, 14.895], [7.204, 3.666, 21.008], [8.926, 10.238, 18.395], [7.205, 7.474, 22.533], [3.704, 3.662, 21.004], [0.173, 3.85, 18.841], [7.084, 2.575, 17.009], [0.205, 2.222, 22.53], [8.952, 6.327, 22.108], [5.456, 2.548, 20.719], [7.34, 6.34, 18.181], [6.915, 7.951, 16.991], [5.454, 6.326, 22.109], [8.954, 2.55, 20.717], [0.202, 5.031, 22.476], [5.346, 9.204, 16.913], [3.674, 2.684, 17.002], [3.727, 3.941, 18.786], [1.953, 7.796, 20.715], [1.942, 4.116, 16.867], [7.203, 8.915, 21.005], [8.843, 3.944, 14.422], [9.22, 0.311, 14.675], [0.056, 8.128, 9.462], [2.726, 8.896, 12.418], [6.364, 10.434, 11.978], [8.818, 7.543, 12.976], [5.37, 1.435, 16.775], [5.203, 4.851, 14.614], [7.288, 7.944, 15.07], [5.475, 1.27, 14.406], [2.022, 2.236, 13.66], [3.788, 1.196, 18.68], [2.379, 0.393, 14.61], [8.21, 1.467, 10.987]]}, "notes_on_the_results": {"known_limit": "Where our DFT code holds a lanthanide's 4f shell in the core, it uses pslibrary's PAW files with an added f projector. That projector was set by agreement with VASP, so a repeat in VASP isn't wholly independent. "}, "run_times": ["melt and quench of 2 cells with the learned potential PET-MAD, 64 runs (158 atoms): 2,603 to 5,170 s each on 4 vCPUs (AMD EPYC, Intel Xeon).", "r²SCAN relaxation in our DFT code, 127 runs (158 atoms): 119 to 779 s each on 16 vCPUs (AMD EPYC, Intel Xeon).", "HSE06 single point in our DFT code, 4 runs (158 atoms): 431 to 1,361 s each on 16 vCPUs (AMD EPYC, Intel Xeon)."]}